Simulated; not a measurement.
{"formula": "CaGaAl", "space_group": "P-6m2", "property": "orbital make-up of the electronic states", "method": {"name": "r²SCAN, with Löwdin's projections of the states", "program": "our DFT code", "known_error": "In our tests on 61 crystals, our DFT code and VASP agreed within 0.05 eV on a centre and 1 point on a share nine times in ten, but another choice of orbitals often changes a share by 10 to 60% of itself, and typically moves a centre by 0.1 eV, or by 0.3 for an early metal's d and 0.7 for a metal's p."}, "notes": ["Our DFT code projects the states on free atoms' orbitals, made orthogonal by Löwdin's method, and our own script averages over energy, so counts and shares are approximate.", "A shell's centre is the mean energy of the middle 80% of its filled states, over all its element's atoms, and its marks are the means around their 10% and 90% points. Its count includes its share of the bonds, so a formally empty shell has one too.", "Energies are from the Fermi level, and states are counted down to −17 eV. A shell may have gaps between its marks, so its centre is a mean and needn't be a level. Weight in a distant band can pull a mark far out, and the centre too.", "Densities of states are of both spins, and are converged to about 5%, except beside narrow peaks and in dips. Those at the Fermi level are averaged over about 0.1 eV, so beside a steep edge they take in its tail.", "The rest of the states lies in shells that aren't named, such as most elements' outer s, or in no orbital, as between the atoms. Most metals' empty p shells aren't projected on, so their neighbours' counts and shares take in part of that weight.", "The empty d shell of Ca is projected on for the shares, and not for the counts.", "The d shell of Ca is wide enough to take in part of the neighbours' states, so its weight at the Fermi level can be too high."], "values": {"filled_shells": {"Ga 4s": {"electrons_per_atom": 1.2, "centre_eV": -6.85, "lower_mark_eV": -8.4, "upper_mark_eV": -3.2}, "Ga 4p": {"electrons_per_atom": 2.8, "centre_eV": -2.41, "lower_mark_eV": -5.6, "upper_mark_eV": -0.6}, "Al 3p": {"electrons_per_atom": 2.5, "centre_eV": -2.62, "lower_mark_eV": -7.1, "upper_mark_eV": -0.5}}, "states_at_the_fermi_level_per_eV_per_atom": 0.41, "mean_states_per_eV_per_atom_in_ranges_from_the_fermi_level": {"−1.5 to 0 eV": 0.43, "−0.3 to 0 eV": 0.38, "0 to 0.3 eV": 0.45, "0 to 1.5 eV": 0.4}, "shares_at_the_fermi_level_percent": {"Ca 3d": 34, "Ga 4p": 30, "Al 3p": 28, "Ga 4s": 2, "the rest": 6}, "states_at_the_fermi_level_per_eV_per_atom_of_its_element": {"Ca 3d": 0.42, "Ga 4s": 0.019, "Ga 4p": 0.36, "Al 3p": 0.34}}, "structure": {"cell": {"a": 4.402, "c": 4.073}, "sites": [["Ca", "1a", 0, 0, 0], ["Ga", "1d", "1/3", "2/3", 0.5], ["Al", "1f", "2/3", "1/3", 0.5]], "relaxed_in": "r²SCAN", "starting_structure": "a calculated one from the Alexandria database"}, "ground_state": {"method": "r²SCAN", "program": "our DFT code", "energy_above_hull_meV_per_atom": 41, "magnetic_order": "none"}, "notes_on_the_results": {"notes": ["Within 1.5 eV of the Fermi level the density of states, per eV and atom and averaged over about 0.1 eV, is highest (0.61) at the lower end of that range. Within 1.5 eV of the Fermi level it is lowest (0.30) at +1.35 eV.", "The remaining notes are on the crystal's structure and ground state.", "Another structure of this formula, one from Alexandria in space group Pnma, lies 40 meV per atom below the crystal."]}, "run_times": {"this_property": ["Our DFT code, r²SCAN single point with density of states, 2 runs (3 atoms, 9×9×9 k-mesh, 4,624-point k-mesh for the density of states): 22 to 25 s each on 4 vCPUs (Intel Xeon).", "Of these, the runs added for the analysis of the shells (methods run: r²SCAN) used 1.7 vCPU-minutes.", "Of these, the runs added for the analysis of the Fermi level (methods run: r²SCAN) used 88 vCPU-seconds.", "A calculation may also rest on runs that weren't added for it."]}}